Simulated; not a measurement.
{"formula": "Ba2YGaS5", "space_group": "Cmc2_1", "property": "infrared spectrum", "method": {"name": "r²SCAN+rVV10, from the harmonic vibrations at Γ and the Born charges, with the response to a field in r²SCAN", "program": "dft", "known_error": "In our tests of r²SCAN on 200 measured infrared and Raman lines of 41 crystals, half of the frequencies were within 1.6% and nine in ten within 7%, soft ones worst, but no intensity was compared with a measurement."}, "notes": ["By symmetry, the optical modes are 9A2, seen in Raman spectra alone; and 17A1 + 8B1 + 17B2, seen in both Raman and infrared spectra.", "Only a few kinds of bond are examined in naming a mode's motion, so it may also stretch others.", "The lines are at their harmonic, transverse frequencies. Stability away from Γ wasn't calculated. Intensities are areas, averaged over directions and for a mole of the formula as it's written. A relative one has the largest as 100, and is null where symmetry forbids the line. Brackets give the direction of the field that is absorbed. Only the main shares of the kinetic energy are given.", "The remaining notes are on the crystal's structure and ground state.", "The gap in r²SCAN+rVV10 is typically 20 to 30% too narrow, by our tests."], "caution": "Some of these results are doubtful; see the notes after them.", "values": {"infrared_active_lines": 42, "strongest_line_cm-1": 195, "its_intensity_km_per_mol": 522, "total_intensity_km_per_mol": 3449, "highest_polar_longitudinal_frequency_cm-1": 395, "lines": [{"frequency_cm-1": 42, "symmetry": "A1 (∥ c)", "relative_intensity": 2, "raman_active": true, "kinetic_energy": "Ba 37%, S 32%, Y 16%"}, {"frequency_cm-1": 53, "symmetry": "A1 (∥ c)", "relative_intensity": 0, "raman_active": true, "kinetic_energy": "Ba 58%, S 19%, Ga 15%"}, {"frequency_cm-1": 53, "symmetry": "B2 (∥ b)", "relative_intensity": 0, "raman_active": true, "kinetic_energy": "Ba 69%"}, {"frequency_cm-1": 64, "symmetry": "A2", "relative_intensity": null, "raman_active": true, "kinetic_energy": "Ga 32%, Ba 28%, S 24%"}, {"frequency_cm-1": 68, "symmetry": "A2", "relative_intensity": null, "raman_active": true, "kinetic_energy": "Ba 57%, Y 24%, S 16%"}, {"frequency_cm-1": 71, "symmetry": "B2 (∥ b)", "relative_intensity": 5, "raman_active": true, "kinetic_energy": "S 40%, Ga 33%, Ba 21%"}, {"frequency_cm-1": 72, "symmetry": "A2", "relative_intensity": null, "raman_active": true, "kinetic_energy": "Ba 88%"}, {"frequency_cm-1": 80, "symmetry": "A1 (∥ c)", "relative_intensity": 0, "raman_active": true, "kinetic_energy": "Ba 51%, Ga 28%"}, {"frequency_cm-1": 81, "symmetry": "B1 (∥ a)", "relative_intensity": 0, "raman_active": true, "kinetic_energy": "Ba 50%, Y 20%, Ga 16%"}, {"frequency_cm-1": 86, "symmetry": "B2 (∥ b)", "relative_intensity": 3, "raman_active": true, "kinetic_energy": "Ba 56%, Ga 18%, S 16%"}, {"frequency_cm-1": 86, "symmetry": "A1 (∥ c)", "relative_intensity": 8, "raman_active": true, "kinetic_energy": "Ba 56%, S 23%"}, {"frequency_cm-1": 87, "symmetry": "B1 (∥ a)", "relative_intensity": 0, "raman_active": true, "kinetic_energy": "Ba 88%"}, {"frequency_cm-1": 93, "symmetry": "B2 (∥ b)", "relative_intensity": 4, "raman_active": true, "kinetic_energy": "Ba 68%, Ga 15%"}, {"frequency_cm-1": 99, "symmetry": "B1 (∥ a)", "relative_intensity": 0, "raman_active": true, "kinetic_energy": "Ga 40%, Y 38%, S 20%"}, {"frequency_cm-1": 103, "symmetry": "A2", "relative_intensity": null, "raman_active": true, "kinetic_energy": "Ga 42%, Y 32%"}, {"frequency_cm-1": 106, "symmetry": "B2 (∥ b)", "relative_intensity": 5, "raman_active": true, "kinetic_energy": "Ba 55%, S 22%, Y 21%"}, {"frequency_cm-1": 108, "symmetry": "A1 (∥ c)", "relative_intensity": 3, "raman_active": true, "kinetic_energy": "Ba 59%, S 19%, Ga 18%"}, {"frequency_cm-1": 115, "symmetry": "B2 (∥ b)", "relative_intensity": 0, "raman_active": true, "kinetic_energy": "Ba 28%, Y 28%, Ga 27%"}, {"frequency_cm-1": 121, "symmetry": "A1 (∥ c)", "relative_intensity": 6, "raman_active": true, "kinetic_energy": "S 38%, Y 30%, Ba 29%"}, {"frequency_cm-1": 140, "symmetry": "A1 (∥ c)", "relative_intensity": 0, "raman_active": true, "kinetic_energy": "Ba 39%, S 24%, Y 22%"}, {"frequency_cm-1": 146, "symmetry": "B2 (∥ b)", "relative_intensity": 2, "raman_active": true, "kinetic_energy": "Ba 35%, S 30%, Y 24%"}, {"frequency_cm-1": 175, "symmetry": "B2 (∥ b)", "relative_intensity": 16, "raman_active": true, "kinetic_energy": "S 85%"}, {"frequency_cm-1": 175, "symmetry": "A1 (∥ c)", "relative_intensity": 4, "raman_active": true, "kinetic_energy": "S 77%"}, {"frequency_cm-1": 182, "symmetry": "B1 (∥ a)", "relative_intensity": 2, "raman_active": true, "kinetic_energy": "S 94%"}, {"frequency_cm-1": 184, "symmetry": "A2", "relative_intensity": null, "raman_active": true, "kinetic_energy": "S 92%"}, {"frequency_cm-1": 189, "symmetry": "A2", "relative_intensity": null, "raman_active": true, "kinetic_energy": "S 92%"}, {"frequency_cm-1": 190, "symmetry": "B1 (∥ a)", "relative_intensity": 69, "raman_active": true, "kinetic_energy": "S 87%"}, {"frequency_cm-1": 195, "symmetry": "B1 (∥ a)", "relative_intensity": 100, "raman_active": true, "kinetic_energy": "S 82%"}, {"frequency_cm-1": 195, "symmetry": "A1 (∥ c)", "relative_intensity": 3, "raman_active": true, "kinetic_energy": "S 79%"}, {"frequency_cm-1": 195, "symmetry": "A2", "relative_intensity": null, "raman_active": true, "kinetic_energy": "S 82%"}, {"frequency_cm-1": 198, "symmetry": "B2 (∥ b)", "relative_intensity": 0, "raman_active": true, "kinetic_energy": "S 81%"}, {"frequency_cm-1": 217, "symmetry": "A1 (∥ c)", "relative_intensity": 25, "raman_active": true, "kinetic_energy": "S 90%"}, {"frequency_cm-1": 220, "symmetry": "B2 (∥ b)", "relative_intensity": 34, "raman_active": true, "kinetic_energy": "S 88%"}, {"frequency_cm-1": 227, "symmetry": "A1 (∥ c)", "relative_intensity": 63, "raman_active": true, "kinetic_energy": "S 67%, Y 30%"}, {"frequency_cm-1": 227, "symmetry": "B2 (∥ b)", "relative_intensity": 67, "raman_active": true, "kinetic_energy": "S 85%"}, {"frequency_cm-1": 232, "symmetry": "B1 (∥ a)", "relative_intensity": 89, "raman_active": true, "kinetic_energy": "S 88%"}, {"frequency_cm-1": 233, "symmetry": "A2", "relative_intensity": null, "raman_active": true, "kinetic_energy": "S 87%"}, {"frequency_cm-1": 245, "symmetry": "B1 (∥ a)", "relative_intensity": 11, "raman_active": true, "kinetic_energy": "S 83%, Ga 16%", "motion": "stretches Ga–S"}, {"frequency_cm-1": 245, "symmetry": "A2", "relative_intensity": null, "raman_active": true, "kinetic_energy": "S 83%, Ga 16%", "motion": "stretches Ga–S"}, {"frequency_cm-1": 258, "symmetry": "A1 (∥ c)", "relative_intensity": 0, "raman_active": true, "kinetic_energy": "S 95%"}, {"frequency_cm-1": 258, "symmetry": "B2 (∥ b)", "relative_intensity": 21, "raman_active": true, "kinetic_energy": "S 79%"}, {"frequency_cm-1": 261, "symmetry": "A1 (∥ c)", "relative_intensity": 25, "raman_active": true, "kinetic_energy": "S 78%, Y 22%"}, {"frequency_cm-1": 284, "symmetry": "B2 (∥ b)", "relative_intensity": 1, "raman_active": true, "kinetic_energy": "S 82%"}, {"frequency_cm-1": 285, "symmetry": "A1 (∥ c)", "relative_intensity": 12, "raman_active": true, "kinetic_energy": "S 79%, Ga 17%"}, {"frequency_cm-1": 288, "symmetry": "B2 (∥ b)", "relative_intensity": 26, "raman_active": true, "kinetic_energy": "S 93%"}, {"frequency_cm-1": 292, "symmetry": "A1 (∥ c)", "relative_intensity": 8, "raman_active": true, "kinetic_energy": "S 93%"}, {"frequency_cm-1": 295, "symmetry": "B2 (∥ b)", "relative_intensity": 0, "raman_active": true, "kinetic_energy": "S 89%"}, {"frequency_cm-1": 311, "symmetry": "A1 (∥ c)", "relative_intensity": 3, "raman_active": true, "kinetic_energy": "S 77%, Ga 21%", "motion": "stretches Ga–S"}, {"frequency_cm-1": 319, "symmetry": "B2 (∥ b)", "relative_intensity": 15, "raman_active": true, "kinetic_energy": "S 72%, Ga 15%", "motion": "stretches Ga–S"}, {"frequency_cm-1": 379, "symmetry": "A1 (∥ c)", "relative_intensity": 21, "raman_active": true, "kinetic_energy": "S 69%, Ga 31%", "motion": "stretches Ga–S"}, {"frequency_cm-1": 392, "symmetry": "B2 (∥ b)", "relative_intensity": 5, "raman_active": true, "kinetic_energy": "S 67%, Ga 32%", "motion": "stretches Ga–S"}]}, "structure": {"cell": {"a": 4.029, "b": 18.018, "c": 12.892}, "sites": [["Ba", "4a", 0, 0.1187, 0], ["Ba", "4a", 0, 0.1297, 0.3578], ["Y", "4a", 0, 0.2034, 0.6577], ["Ga", "4a", 0, 0.4435, 0.2584], ["S", "4a", 0, 0.0424, 0.6608], ["S", "4a", 0, 0.2967, 0.0191], ["S", "4a", 0, 0.3185, 0.3067], ["S", "4a", 0, 0.3482, 0.6766], ["S", "4a", 0, 0.4978, 0.9095]], "relaxed_in": "r²SCAN+rVV10", "starting_structure": "a calculated one from the Alexandria database"}, "ground_state": {"method": "r²SCAN+rVV10", "program": "dft", "energy_above_hull_meV_per_atom": 21, "magnetic_order": "none"}, "notes_on_the_results": {"notes": ["The second strongest line, at 232 cm⁻¹, is 89% as strong as the strongest, so a small error could make them change places.", "The Born charges, as means over directions and each element's atoms, are 2.71 for Ba, 3.45 for Y, 2.50 for Ga and −2.27 for S. A line's dipole needn't follow from the mean Born charges, since their principal values run from 2.24 to 3.22 for Ba, from 2.60 to 4.17 for Y, from 1.80 to 3.18 for Ga and from −3.14 to −1.34 for S.", "The remaining notes are on the crystal's structure and ground state.", "The crystal lies 21 meV per atom above another structure of this formula, one built by analogy with a form of Ba₂YGaSe₅, in space group P-1."]}, "run_times": {"this_property": ["r²SCAN+rVV10 finite-difference Γ-point phonons with their ground state (18 atoms, 40 k-points): 2.1 min on 16 vCPUs (AMD EPYC).", "r²SCAN DFPT permittivity and Born charges with their ground state (18 atoms, 40 k-points, further k-points of its own for the field's response): 50 s on 16 vCPUs (Intel Xeon).", "Together these used 47 vCPU-minutes."]}}